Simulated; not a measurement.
{"formula": "Fr2EuAgBr6", "space_group": "Fm-3m", "property": "plasma frequency and Fermi velocity", "method": {"name": "r²SCAN+rVV10", "program": "The DFT code and BoltzTraP2 26.3.1", "known_error": "In our tests on 28 metals, its plasma frequencies missed the measured ones by 13% in the median and were mostly too high, most of all in the magnets Fe and FeSn, at 1.7 and 2.6 times the measured."}, "notes": ["BoltzTraP2 interpolated the bands from 489 irreducible k-points. The sums over the Fermi surface are at 300 K, without spin–orbit coupling, averaged over magnetic domains. The plasma frequency is Drude's, unscreened. All electrons are taken to have one mean free path λ, which isn't calculated. Correlations that make electrons heavier are left out.", "These are the figures of the magnetic order that is given, and can change much with that order.", "The remaining notes are on the crystal's structure and ground state.", "Nearly all the compounds of Fr from which the hull is built are copies of like elements' compounds, so a missing competing phase is likelier than usual.", "r²SCAN can make the volume of a compound of divalent Eu 5% too small. It also binds trivalent Eu too weakly, by about 0.6 eV for each Eu atom beyond its usual error, in our test against measurement."], "caution": "Some of these results are doubtful; see the notes after them.", "structure": {"cell": {"a": 11.256}, "sites": [["Fr", "8c", 0.25, 0.25, 0.25], ["Ag", "4a", 0, 0, 0], ["Eu", "4b", 0.5, 0.5, 0.5], ["Br", "24e", 0.2469, 0, 0]], "relaxed_in": "r²SCAN+rVV10", "starting_structure": "a guess, made by putting other elements into another crystal's structure, with its cell estimated from like compounds, by learned potentials and a fit to DFT's volumes"}, "values": {"plasma_frequency_eV": 0.99, "rms_fermi_velocity_1e5_m_per_s": 1.72, "resistivity_times_mean_free_path_1e-16_ohm_m2": 97.3, "spin_polarisation_of_current_percent": 100}, "ground_state": {"method": "r²SCAN+rVV10", "program": "dft", "energy_above_hull_meV_per_atom": 0, "magnetic_order": "ferromagnetic"}, "notes_on_the_results": {"notes": ["The mean plasma frequency is 0.99 eV for the majority spin and 0.02 eV for the minority spin, which add in squares. In these sums the two spins have 0.45 and 0.00 states per eV and atom. With one relaxation time, the current's spin polarisation is 100%, in favour of the majority spin.", "r²SCAN+rVV10 puts europium's filled 4f states too high, so the real crystal may be a semiconductor, with no Fermi surface.", "The remaining notes are on the crystal's structure and ground state.", "Its Eu has a moment of about 6 μB, which marks it as trivalent, or nearly so. The real trivalent ion has no moment in its ground state, since its orbital moment, which is left out here, cancels its spin. r²SCAN+rVV10 also puts its one empty majority-spin 4f level at or just above the Fermi level, which closes any real gap or makes it far too narrow.", "A distortion to a lower symmetry strains the crystal by up to 0.6% and shifts atoms by up to 0.02 Å, which is averaged out in the structure that is given.", "r²SCAN puts europium's filled 4f states too high, which often closes a gap, and then makes its magnetic order unreliable. In that functional the crystal's electrons nearly fill whole bands, so the real one may well be a semiconductor.", "r²SCAN+rVV10 can choose the wrong magnetic order in a metal."]}, "run_times": {"this_property": ["r²SCAN+rVV10 single point with band energies, 7 runs (10 atoms, 7×7×7 k-mesh, spin-polarised): from 34 s (bands at 32 k-points) to 94 s (bands at 189 k-points) on 16 vCPUs (AMD EPYC), summing to 7.3 min.", "BoltzTraP2, band interpolation and Boltzmann transport, 4 runs (10 atoms, 5 bands): from 3 s (77 irreducible k-points) to 4 s (489 irreducible k-points) on 4 vCPUs (Intel Xeon), summing to 14 s.", "Together these used 2.0 vCPU-hours."]}}